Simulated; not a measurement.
{"formula": "NpPt3", "space_group": "P6_3/mmc", "property": "relaxed structure and formation energy", "method": {"name": "r²SCAN", "program": "dft", "known_error": "On compounds of Pa to Cm in our tests, with or without rVV10, it missed over 50 measured formation enthalpies by 0.07 to 0.08 eV per atom and 147 volumes by 2.2% on average."}, "notes": ["A learned potential took the relaxation's first steps, and DFT finished it. No distortion of lower symmetry was looked for, except any that an order of spins or orbitals brings, so the crystal may be unstable against one.", "The values with spin–orbit coupling rest on a further run, with no atom moved and the spins started along c. All the others leave it out. With Pa to Cm we haven't tested the coupling's effect on the formation energy against measurement, and it can differ much between functionals and between programs.", "The hull is built from a list of measured and predicted phases of these elements, in the same method. Most of those were relaxed by a learned potential and then loosely by DFT, which in a few left the potential's cell as it was.", "In our tests the cohesive energies of 22 transition metals missed by 0.4 eV per atom on average, and a compound carries its elements' errors in proportion.", "In our tests the cohesive energies of Th to Cm missed by up to 1 eV per atom.", "The states at the Fermi level are averaged over about 0.1 eV.", "A label such as Np1 counts that element's sites, in the structure's order.", "The formation energy is relative to α-Np and fcc Pt.", "The relaxed crystal is itself among the listed phases, one from the Materials Project.", "A partly filled 5f shell has several states in r²SCAN, and a calculation can end in one that is up to 0.1 eV per atom above the lowest, with another gap and another ranking of the magnetic orders. In our tests, r²SCAN's volumes for metals with moments on uranium, plutonium or americium ran from 6% too small to 15% too large.", "The moments on neptunium are the spins alone, without the orbital moment, which opposes the spin and is usually as large or larger. The real moments on neptunium, and their order, may be quite different, and in many such metals they vanish.", "Neptunium has no stable isotope, so this crystal is radioactive.", "DFT can miss strong correlation in the 5f bands of neptunium, so the real states at the Fermi level may be quite different.", "r²SCAN can give a metal moments that are too large, or that the real one lacks, and can choose the wrong order."], "caution": "Some of these results are doubtful; see the notes after them.", "values": {"formation_energy_eV_per_atom": -0.902, "energy_above_hull_meV_per_atom": 0, "cohesive_energy_eV_per_atom": 6.25, "band_gap_eV": 0.0, "states_at_fermi_level_per_eV_per_atom": 0.33, "unenhanced_sommerfeld_coefficient_mJ_per_K2_per_mol_of_atoms": 0.79, "density_g_per_cm3": 19.17, "volume_Å3_per_atom": 17.81, "magnetic_order": "ferrimagnetic", "kind_of_order_is_decided_in_this_method": false, "net_moment_μB_per_formula_unit": 0.06, "formation_energy_with_spin_orbit_eV_per_atom": -0.882, "band_gap_with_spin_orbit_eV": 0.0, "states_at_fermi_level_with_spin_orbit_per_eV_per_atom": 0.42, "dimensions_of_bonding": 3, "is_polar": false, "nearest_neighbours_Å": {"Pt–Pt": 2.82, "Np–Pt": 2.93}, "neighbours": {"Np1": "12 Pt (6 at 2.93 and 6 at 2.97 Å) [cuboctahedron]", "Np2": "12 Pt at 2.93 Å [anticuboctahedron]", "Pt1": "8 Pt (4 at 2.92 and 4 at 2.93 Å) and 4 Np at 2.93 Å [cuboctahedron]", "Pt2": "8 Pt (2 at 2.82, 4 at 2.92 and 2 at 3.04 Å) and 4 Np (2 at 2.93 and 2 at 2.97 Å) [anticuboctahedron]"}, "lowest_mixture_of_other_formulas": [{"formula": "NpPt4", "space_group": "C2/m", "share_of_atoms": 0.625, "formation_energy_eV_per_atom": -0.757, "structure_is_by_analogy": true}, {"formula": "NpPt2", "space_group": "I4/mmm", "share_of_atoms": 0.375, "formation_energy_eV_per_atom": -0.998, "structure_is_by_analogy": true}], "energy_above_that_mixture_meV_per_atom": -55}, "measured": ["Measured: band gap 0 eV (TiNi3 type, metallic, no gap)."], "structure": {"cell": {"a": 5.857, "c": 9.594}, "sites": [["Np", "2a", 0, 0, 0], ["Np", "2c", "1/3", "2/3", 0.25], ["Pt", "6g", 0.5, 0, 0], ["Pt", "6h", 0.827, 0.654, 0.25]], "relaxed_in": "r²SCAN", "before_relaxation": {"source": "a calculated one from the Materials Project", "space_group": "P6_3/mmc", "cell": {"a": 5.849, "c": 9.631}, "sites": [["Np", "2a", 0, 0, 0], ["Np", "2c", "1/3", "2/3", 0.25], ["Pt", "6g", 0.5, 0, 0], ["Pt", "6h", 0.8272, 0.6544, 0.25]]}}, "notes_on_the_results": {"notes": ["Another structure of this formula, one built by analogy with a form of NpPd₃, in space group Pm-3m, lies 8 meV per atom above the crystal.", "The magnetic order is undecided, since the states that were compared may fill their orbitals differently."]}, "run_times": {"relaxation_and_ground_state": ["r²SCAN single point, 5 runs (16 atoms, spin-polarised): from 1.7 min (192 k-points, light settings) to 4.7 min (48 k-points) on 4 vCPUs (AMD EPYC), summing to 14 min.", "r²SCAN single point, 8 runs (spin-polarised): from 44 s (16 atoms, 196 k-points, light settings) to 15 min (16 atoms, 600 k-points) on 16 vCPUs (AMD EPYC), summing to 38 min.", "r²SCAN single point (32 atoms, 300 k-points, spin-polarised): 4.5 h on 32 vCPUs (Intel Xeon).", "r²SCAN relaxation, 2 runs (16 atoms, 196 k-points, spin-polarised, 6 steps): 2.7 to 3.6 min each on 16 vCPUs (AMD EPYC).", "r²SCAN relaxation (32 atoms, 72 k-points, spin-polarised, 6 steps): 53 min on 32 vCPUs (AMD EPYC).", "r²SCAN relaxation, with its SCF unconverged (32 atoms, 72 k-points, spin-polarised): 8.4 min on 16 vCPUs (AMD EPYC).", "r²SCAN single point, with its SCF unconverged (32 atoms, 300 k-points, spin-polarised): 44 min on 16 vCPUs (AMD EPYC).", "r²SCAN single point with band energies (16 atoms, 600 k-points, bands at 88 k-points, spin-polarised): 13 min on 16 vCPUs (AMD EPYC).", "r²SCAN single point with density of states (16 atoms, 75 k-points, 600-point k-mesh for the density of states, spin-polarised): 2.1 min on 16 vCPUs (AMD EPYC).", "r²SCAN+SOC single point with density of states (16 atoms, 75 k-points, 600-point k-mesh for the density of states): 5.4 min on 16 vCPUs (AMD EPYC).", "Together these used 203 vCPU-hours."]}}